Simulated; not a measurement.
{"subject": "A step of wet etching: the Sc–N bond of ScF₂(H₂O)–NHSc(OH)₂(H₂O), attacked in water by OH⁻, with 3 further water molecules", "context": "The cluster is a free molecule that stands for one site of ScN, with no lattice to hold it. A metal starts with at most four neighbours here, fewer than it has in many solids, and so may react far more easily than its film. Its levels include its uptake of water, which is taken to be fast, so they aren't like for like with a nonmetal's. It can take up only the case's own few waters, which it shares with any second metal, so it may still have too few. The etchant is met in TMAH, KOH and ammonia baths. Clusters and etchants are crossed systematically, so this needn't be a workable etch, and one step's rate isn't a film's etch rate.", "cluster_smiles": "[OH][Sc]([OH])(<-[OH2])[NH:2][Sc:1](<-[OH2])([F])[F]", "etchant_smiles": "[OH-:3]", "numbered_atoms": "1 is the centre, 2 leaves it, and 3 or an atom like it attacks. Protons on N, O, S and halogens are free to move, so the names are of the starting forms.", "total_charge": -1, "method": {"search": "A learned potential (OrbMol-v2), with a correction for the solvent that we fitted to DFT, searched at random for the complexes, intermediates and saddles, with protons passing directly or by way of the other molecules. It kept only paths on which the named etchant breaks the named bond, though a water may bind the centre too, and which leave the cluster's other bonds whole. So an attack by another of the molecules, on another bond or on a capping group may be faster. It also left out structures with a further bridge to a metal, which can be much lower. Most of that search ran on a quicker network that we taught to copy the potential, which then refined the lowest. A second search tried more of the waters on each metal, and other ways of sharing them and their protons, at the minima and saddles of the likelier paths, and a third did so again at those that then seemed to decide the barrier. DFT converged those that seemed clearly lower, and ωB97M-V chose among them. B3LYP-D4 binds each of a metal's ligands about 10 kJ/mol more weakly than ωB97M-V. That, and its liking for H₃O⁺, were then allowed for in choosing those forms, the paths and the side wells. All structures are closed shells, so no path by way of radicals, or of the solid's own electrons and holes, was searched.", "structures_and_vibrations": "B3LYP-D4 in PySCF, in a C-PCM continuum of water with SMD's radii (but at least 2 Å for metals), then converged the lowest candidates, followed each saddle downhill to both its ends by relaxations in short steps, and gave the vibrations, by differences of its forces. Its basis is def2-SVP on H to F, and def2-TZVP on heavier atoms without the main groups' f functions, with diffuse functions on N, chalcogens and halogens. Every structure, vibration and energy here is from DFT or beyond. ", "energies": "Final energies are single points by PySCF, in the def2-TZVPD basis with density fitting, in SMD's continuum of water at 25 °C, with SMD18's radii for Br and I and at least 2 Å for each metal. Elements past Kr have def2's scalar-relativistic core potentials, and there is no other relativity, no spin–orbit coupling and no counterpoise correction. The second continuum is C-PCM, with 1.2 times the van der Waals radii (1.32 Å for H, and at least 2.4 Å for metals) and no surface tensions. The values in a vacuum are on the same structures. There most ions with two or more negative charges don't bind their last electrons, which only the basis holds in. CCSD(T) is a composite estimate of its basis limit in a vacuum, with ωB97M-V's solvation energy added: Hartree–Fock in quadruple zeta, MP2's correlation extrapolated from triple and quadruple zeta (both by PySCF), and Psi4's DLPNO-CCSD(T) less its local MP2 in triple zeta, with its normal cut-offs, but for a tight one on pairs and looser ones on triples. The bases are jun-cc-pV(n+d)Z for H, B to F and Al to Cl, cc-pwCVnZ for the d block, and aug-cc-pwCVnZ less its highest diffuse shell for the heavier p block, with core potentials from Cu on. The d block's outer cores and the heavier p block's d shells are correlated, and other cores are frozen. On 14 small reactions of ours, the local approximation was 0.014 eV (0.6% of their mean size) from canonical CCSD(T) on average, and at most 0.04 eV (3%), and bound every complex a little too weakly.", "charges_and_bond_orders": "Charges, Wiberg's bond orders (both in intrinsic atomic orbitals) and frontier levels are ωB97M-V's in SMD. Atoms are numbered by their lines in that point's own structure, and angles are in degrees.", "free_energies": "A free energy adds to each method's energy the zero-point and thermal terms of a rigid rotor and harmonic oscillator, with Grimme's free-rotor entropy for soft modes, at 1 mol/L. Each state is the lowest arrangement that was found for it, with no symmetry number or entropy of conformers, so values are for one bond. Changes of conformer and of hydrogen bonds, the moves of protons away from an intermediate's centre or within the reactants' and products' complexes, and a metal's uptake of water are all taken to be fast.", "barriers_and_rates": "The barrier is the largest rise in free energy along the path, from the separate reactants, their complex, or any intermediate that is reached before that rise's top. B3LYP-D4, with estimated thermal terms, judges which minima off the path are so reached. But where such a minimum seemed deep enough to raise the barrier, and its way in lay within about 30 kJ/mol of that top, ωB97M-V at 25 °C settles it for all methods. Every method's barrier is along the path that is lowest by ωB97M-V, which needn't be its own lowest. Rates are Eyring's, with no tunnelling or recrossing. The continuum is that of pure water at 25 °C at every temperature, which is a rough stand-in for a hot or concentrated bath, and its own entropy is counted in the energy. Bringing molecules together costs a gas's entropy here, so a barrier from the separate reactants probably grows too fast with temperature, by roughly 15 kJ/mol in 100 K, and these rates give no reliable activation energy."}, "known_errors": "These calculations missed their check against measurements, in every method. On 31 measured rates of molecules in water, ωB97M-V's barriers are 13 kJ/mol (17%) off on average, which is over a hundredfold in rate. It orders 49 of 53 clearly different pairs of molecules' rates rightly, but its differences are about as far off as the measured ones are large. Against 19 etch rates of Si, Ge and their compounds, each taken as one site's barrier, it's 27 kJ/mol (30%) off, and orders only 16 of 21 clear pairs rightly, so it doesn't predict selectivities. Its 22 activation energies are 30 kJ/mol (51%) too low on average. No molecule tested an oxidation, fluoride's attack on Si, or any bond of Si or Ge but Si–O, and nothing tested HfO₂, ZrO₂, a low-k film or any III–V compound but AlN. For metals, ωB97M-V's barriers are 15 kJ/mol (29%) too low on average for eight exchanges on dissolved Al and Ga. Against nine etch rates of metals' oxides they are 44 (54%) too low, and order only 8 of 14 clear pairs rightly. Water's own path also runs in such a bath, so a barrier above water's doesn't mean that this etchant slows the step. In our own tests, three new searches in place of the one, with an earlier and less thorough way of following them up, moved 102 barriers by 4 kJ/mol (6%) on average, 13 of them by over 10, and by at most 26. Converging and vibrating the structures again in a triple-zeta basis on every atom moved 21 smaller cases' barriers by 1.2 kJ/mol (1.4%) on average, and by at most 4. The forces leave out the grid's response. Adding it, on a finer grid, moved 34 structures' free energies by 0.3 kJ/mol on average (0.4% of a typical barrier), and by at most 3.", "separate_reactants": {"about": "The zero of every level is the cluster alone at 1 mol/L, and the etchant together with its waters at 1 mol/L, each in the continuum. The cluster's form has NH₂(Sc)(Sc) and OH(Sc) in place of the named form's NH(Sc)(Sc) and OH₂(Sc), since none was found that is clearly lower by ωB97M-V. Its metal has taken up no more water there, so the other levels include any that it then binds.", "cluster": {"centre": "Sc6", "centre's_charge": 1.55, "centre's_neighbours": [{"atoms": "Sc6–N5", "group": "NH₂(Sc), which leaves", "length_ang": 2.152, "bond_order": 0.49, "charge": -1.04, "hydrogen_bonds_accepted": 0}, {"atoms": "Sc6–O7", "group": "OH", "length_ang": 1.992, "bond_order": 0.63, "charge": -0.88, "hydrogen_bonds_accepted": 1, "angle_from_the_leaving_atom": 104}, {"atoms": "Sc6–F8", "group": "F", "length_ang": 1.918, "bond_order": 0.66, "charge": -0.62, "hydrogen_bonds_accepted": 0, "angle_from_the_leaving_atom": 110}, {"atoms": "Sc6–F9", "group": "F", "length_ang": 1.91, "bond_order": 0.67, "charge": -0.62, "hydrogen_bonds_accepted": 0, "angle_from_the_leaving_atom": 107}], "highest_filled_eV": -10.775, "lowest_empty_eV": 0.477}, "etchant_with_its_waters": {"molecules": "OH⁻ + 3 H₂O", "highest_filled_eV": -9.85}}, "mechanism": "hydrolysis, in which the metal's uptake of water isn't counted as a step of its own", "lowest_path_found": [{"point": "the reactants' complex", "molecules": "Sc₂H₁₂NO₇F₂⁻ + H₂O", "free_energy_at_25_C_kJ_per_mol": {"ωB97M-V": -106.9, "PBE0-D3(BJ)": -83.8, "r²SCAN-D4": -102.1, "LC-ωPBE-D3(BJ)": -90.5, "ωB97M-V in C-PCM": -144.5}, "energy_without_thermal_terms_by_ωB97M-V_kJ_per_mol": -193.9, "centre": "Sc6", "centre's_charge": 1.38, "centre's_neighbours": [{"atoms": "Sc6–N5", "group": "NH₂(Sc), which leaves", "length_ang": 2.262, "bond_order": 0.38, "charge": -1.04, "hydrogen_bonds_accepted": 0}, {"atoms": "Sc6–O7", "group": "OH₂", "length_ang": 2.265, "bond_order": 0.29, "charge": -0.74, "hydrogen_bonds_accepted": 0, "angle_from_the_leaving_atom": 82}, {"atoms": "Sc6–F8", "group": "F", "length_ang": 1.963, "bond_order": 0.6, "charge": -0.65, "hydrogen_bonds_accepted": 0, "angle_from_the_leaving_atom": 93}, {"atoms": "Sc6–F9", "group": "F", "length_ang": 1.987, "bond_order": 0.57, "charge": -0.66, "hydrogen_bonds_accepted": 0, "angle_from_the_leaving_atom": 166}, {"atoms": "Sc6–O10", "group": "OH₂", "length_ang": 2.268, "bond_order": 0.28, "charge": -0.75, "hydrogen_bonds_accepted": 0, "angle_from_the_leaving_atom": 90}, {"atoms": "Sc6–O11", "group": "OH", "length_ang": 2.054, "bond_order": 0.56, "charge": -0.9, "hydrogen_bonds_accepted": 1, "angle_from_the_leaving_atom": 90}]}, {"point": "saddle 1", "what": "Between the two ends of its descents, Sc6–N5 breaks and H24 moves from O10 to N5.", "unstable_mode_per_cm": "142i", "that_mode_mostly_changes": ["N5–H24", "N5–Sc6"], "free_energy_at_25_C_kJ_per_mol": {"ωB97M-V": -61.8, "PBE0-D3(BJ)": -34.4, "r²SCAN-D4": -58.8, "LC-ωPBE-D3(BJ)": -43.9, "ωB97M-V in C-PCM": -95.4}, "energy_without_thermal_terms_by_ωB97M-V_kJ_per_mol": -139.9, "centre": "Sc6", "centre's_charge": 1.4, "centre's_neighbours": [{"atoms": "Sc6–N5", "group": "NH₂(Sc), which leaves", "length_ang": 2.786, "bond_order": 0.14, "charge": -1.01, "hydrogen_bonds_accepted": 1}, {"atoms": "Sc6–O7", "group": "OH", "length_ang": 2.033, "bond_order": 0.58, "charge": -0.91, "hydrogen_bonds_accepted": 1, "angle_from_the_leaving_atom": 82}, {"atoms": "Sc6–F8", "group": "F", "length_ang": 1.945, "bond_order": 0.64, "charge": -0.63, "hydrogen_bonds_accepted": 0, "angle_from_the_leaving_atom": 171}, {"atoms": "Sc6–F9", "group": "F", "length_ang": 1.98, "bond_order": 0.56, "charge": -0.66, "hydrogen_bonds_accepted": 0, "angle_from_the_leaving_atom": 82}, {"atoms": "Sc6–O10", "group": "OH₂", "length_ang": 2.268, "bond_order": 0.26, "charge": -0.77, "hydrogen_bonds_accepted": 0, "angle_from_the_leaving_atom": 62}, {"atoms": "Sc6–O11", "group": "OH", "length_ang": 2.087, "bond_order": 0.48, "charge": -0.92, "hydrogen_bonds_accepted": 1, "angle_from_the_leaving_atom": 90}], "other_changing_bonds": [{"atoms": "N5–H24", "length_ang": 1.67, "bond_order": 0.16}, {"atoms": "O10–H24", "length_ang": 1.027, "bond_order": 0.65}]}, {"point": "the products' complex", "molecules": "ScH₇O₄F₂ + ScH₇NO₄⁻", "free_energy_at_25_C_kJ_per_mol": {"ωB97M-V": -164.3, "PBE0-D3(BJ)": -139.0, "r²SCAN-D4": -161.2, "LC-ωPBE-D3(BJ)": -149.8, "ωB97M-V in C-PCM": -201.2}, "energy_without_thermal_terms_by_ωB97M-V_kJ_per_mol": -244.7, "centre": "Sc6", "centre's_charge": 1.36, "centre's_neighbours": [{"atoms": "Sc6–N5", "group": "NH₃(Sc), which leaves", "length_ang": 6.082, "bond_order": 0, "charge": -0.82, "hydrogen_bonds_accepted": 0}, {"atoms": "Sc6–O7", "group": "OH", "length_ang": 2.01, "bond_order": 0.68, "charge": -0.97, "hydrogen_bonds_accepted": 0}, {"atoms": "Sc6–F8", "group": "F", "length_ang": 1.964, "bond_order": 0.59, "charge": -0.65, "hydrogen_bonds_accepted": 0}, {"atoms": "Sc6–F9", "group": "F", "length_ang": 1.97, "bond_order": 0.58, "charge": -0.66, "hydrogen_bonds_accepted": 0}, {"atoms": "Sc6–O10", "group": "OH₂", "length_ang": 2.226, "bond_order": 0.31, "charge": -0.76, "hydrogen_bonds_accepted": 0}, {"atoms": "Sc6–O11", "group": "OH₂", "length_ang": 2.249, "bond_order": 0.3, "charge": -0.76, "hydrogen_bonds_accepted": 0}, {"atoms": "Sc6–O13", "group": "OH₂", "length_ang": 2.225, "bond_order": 0.31, "charge": -0.75, "hydrogen_bonds_accepted": 0}]}], "barrier": {"at_25_C_kJ_per_mol": {"ωB97M-V": 45.1, "PBE0-D3(BJ)": 49.4, "r²SCAN-D4": 43.4, "LC-ωPBE-D3(BJ)": 46.6, "ωB97M-V in C-PCM": 49.1}, "range_over_the_methods_kJ_per_mol": 6.0, "that_range_as_percent_of_ωB97M-V's_barrier": 13, "by_ωB97M-V_it_runs": "from the reactants' complex to saddle 1", "its_parts_by_ωB97M-V_kJ_per_mol": {"energy_in_a_vacuum": 96.1, "the_continuum": -42.0, "zero_point_energy": -8.5, "thermal_enthalpy": 1.8, "minus_T_times_entropy": -2.2}, "the_same_rise_by_the_structures'_B3LYP-D4_kJ_per_mol": 53.7}, "rates": [{"celsius": 25, "barrier_by_ωB97M-V_kJ_per_mol": 45.1, "log10_of_the_rate_per_second_with_1_mol_per_L_of_etchant": {"ωB97M-V": 4.9, "PBE0-D3(BJ)": 4.1, "r²SCAN-D4": 5.2, "LC-ωPBE-D3(BJ)": 4.6, "ωB97M-V in C-PCM": 4.2}}, {"celsius": 80, "barrier_by_ωB97M-V_kJ_per_mol": 44.9, "log10_of_the_rate_per_second_with_1_mol_per_L_of_etchant": {"ωB97M-V": 6.2, "PBE0-D3(BJ)": 5.6, "r²SCAN-D4": 6.5, "LC-ωPBE-D3(BJ)": 6.0, "ωB97M-V in C-PCM": 5.6}}], "net_reaction": {"about": "That bond's reaction with the neutral reagent, between separate molecules in the continuum with no explicit water, each at 1 mol/L but for water, which is pure. The form of [OH][Sc]([OH])(<-[OH2])[NH][Sc](<-[OH2])([F])[F] that is used has NH₂(Sc)(Sc) and OH(Sc) in place of the named form's NH(Sc)(Sc) and OH₂(Sc), since none was found that is clearly lower by ωB97M-V. The form of [NH2][Sc]([OH])([OH])<-[OH2] that is used has NH₃(Sc) and OH(Sc) in place of the named form's NH₂(Sc) and OH₂(Sc), since none was found that is clearly lower by ωB97M-V. Against eight measured equilibria, ωB97M-V's net reactions are 28 kJ/mol (109%) too favourable for the four in which HF replaces a borate's OH, and 6 (47%) off on average for the rest.", "smiles": "O + [OH][Sc]([OH])(<-[OH2])[NH][Sc](<-[OH2])([F])[F] >> [NH2][Sc]([OH])([OH])<-[OH2] + [OH][Sc](<-[OH2])([F])[F]", "free_energy_at_25_C_kJ_per_mol": {"ωB97M-V": -51.0, "PBE0-D3(BJ)": -43.7, "r²SCAN-D4": -49.2, "LC-ωPBE-D3(BJ)": -48.1, "CCSD(T)": -48.8, "ωB97M-V in C-PCM": -48.9}, "energy_without_thermal_terms_by_ωB97M-V_kJ_per_mol": -22.0}, "starts_in_the_search": 11949, "series": ["MF₂(H₂O)–NHM(OH)₂(H₂O), in which what changes is the element M", "ScF₂(H₂O)–NHSc(OH)₂(H₂O) with each etchant"], "structures_ang": {"the separate cluster": ["O -0.539 1.293 -2.183", "Sc 0.206 -0.291 -1.379", "O 0.479 -1.817 -2.525", "O 1.953 0.216 -0.275", "N -1.124 -0.804 0.246", "Sc -0.887 0.396 2.017", "O 1.046 0.877 2.007", "F -1.377 -0.634 3.559", "F -2.022 1.917 1.810", "H -0.835 1.536 -3.070", "H 0.369 -1.975 -3.472", "H 2.707 -0.392 -0.223", "H 1.711 0.511 0.684", "H -0.991 -1.793 0.490", "H -2.097 -0.730 -0.074", "H 1.401 1.692 2.391"], "the reactants' complex": ["O -2.263 -2.949 0.630", "Sc -1.314 -1.270 0.108", "O 0.236 -2.598 -0.856", "O -2.443 0.095 1.113", "N 0.478 -0.508 1.077", "Sc 2.053 0.520 -0.178", "O 1.250 2.355 0.879", "F 3.452 0.239 1.169", "F 3.134 1.809 -1.237", "O 0.481 1.008 -1.738", "O 2.376 -1.221 -1.219", "O -1.626 -0.514 -1.762", "O -1.342 2.448 1.430", "H -3.084 -2.911 1.138", "H -0.015 -3.066 -1.666", "H -1.789 1.544 1.325", "H -3.392 0.173 0.943", "H 0.999 -1.289 1.491", "H 0.223 0.087 1.870", "H 0.271 2.398 1.094", "H -0.355 0.439 -1.830", "H 1.113 -2.106 -1.055", "H 3.157 -1.744 -0.990", "H 0.836 1.123 -2.632", "H -2.408 0.042 -1.892", "H -1.494 2.706 2.350", "H 1.464 3.191 0.438"], "saddle 1": ["O 2.607 -1.797 0.832", "Sc 0.730 -1.362 0.263", "O -1.500 -1.174 0.162", "O 0.532 -2.732 -1.191", "N 1.059 0.362 -1.006", "Sc -0.671 2.530 -0.741", "O 0.165 2.611 1.110", "F -1.868 4.060 -0.853", "F 0.783 3.447 -1.723", "O -0.876 1.246 -2.600", "O -2.168 1.245 -0.059", "O 0.545 0.179 1.891", "O 0.044 -2.731 2.006", "H 3.091 -2.550 0.469", "H -2.615 1.517 0.754", "H 0.631 -3.468 2.237", "H 1.296 -3.251 -1.478", "H 1.637 1.067 -0.537", "H 1.635 0.083 -1.807", "H 0.968 3.138 1.230", "H -1.658 0.673 -2.578", "H -1.815 -0.185 0.067", "H -1.934 -1.673 -0.545", "H -0.131 0.731 -2.118", "H 0.394 1.154 1.631", "H -0.845 -3.113 1.939", "H -0.035 -0.004 2.644"], "the products' complex": ["O 3.141 1.378 1.903", "Sc 1.508 0.883 0.864", "O 1.549 -1.150 1.159", "O -0.357 1.024 1.680", "N 1.281 3.196 0.443", "Sc -1.939 -1.689 -1.215", "O -3.521 -2.314 -0.142", "F -1.660 -3.402 -2.135", "F -2.895 -0.772 -2.673", "O -0.645 -2.276 0.498", "O 0.035 -1.085 -2.106", "O 1.630 0.690 -1.161", "O -1.913 0.320 -0.258", "H 3.626 0.704 2.399", "H 2.317 -1.676 0.896", "H -0.574 0.447 2.426", "H -1.106 -2.480 1.324", "H 2.081 3.591 -0.059", "H 1.190 3.734 1.308", "H -4.023 -1.689 0.398", "H 0.251 -1.837 0.759", "H 0.669 -0.370 -1.739", "H 0.596 -1.808 -2.422", "H 0.453 3.411 -0.119", "H 1.682 1.461 -1.742", "H -1.317 0.606 0.520", "H -2.058 1.105 -0.805"]}, "run_times": ["search by a learned potential (OrbMol-v2) plus a model of solvation (27 atoms): 837 s on 32 vCPUs (Intel Xeon).", "convergence of saddles, with the descents to their ends, by B3LYP-D4 in C-PCM water, in PySCF, 2 runs (27 atoms): 856 to 886 s each on 16 vCPUs (AMD EPYC, Intel Xeon).", "relaxation of the lowest candidates by B3LYP-D4 in C-PCM water, in PySCF, 3 runs (27 atoms): 322 to 714 s each on 16 vCPUs (AMD EPYC).", "search by a learned potential (OrbMol-v2) plus a model of solvation, 10 runs (11 to 27 atoms): 44 to 766 s each on 16 vCPUs (AMD EPYC, Intel Xeon).", "vibrations by B3LYP-D4 in C-PCM water, in PySCF, 3 runs (27 atoms): 841 to 982 s each on 32 vCPUs (AMD EPYC, Intel Xeon).", "def2-TZVPD single points in PySCF, in four functionals in SMD water, and in ωB97M-V also in C-PCM and a vacuum, 5 runs (27 atoms): 742 to 981 s each on 8 vCPUs (AMD EPYC).", "relaxation of the lowest candidates by B3LYP-D4 in C-PCM water, in PySCF (16 atoms): 419 s on 8 vCPUs (AMD EPYC).", "vibrations by B3LYP-D4 in C-PCM water, in PySCF (16 atoms): 328 s on 16 vCPUs (AMD EPYC).", "relaxation of the lowest candidates by B3LYP-D4 in C-PCM water, in PySCF, 4 runs (3 to 11 atoms): 17 to 150 s each on 4 vCPUs (AMD EPYC).", "vibrations by B3LYP-D4 in C-PCM water, in PySCF, 4 runs (3 to 11 atoms): 7 to 174 s each on 4 vCPUs (AMD EPYC).", "search by a learned potential (OrbMol-v2) plus a model of solvation, 2 runs (3 to 8 atoms): 10 to 172 s each on 4 vCPUs (AMD EPYC).", "def2-TZVPD single points in PySCF, in four functionals in SMD water, and in ωB97M-V also in C-PCM and a vacuum, 5 runs (3 to 16 atoms): 18 to 558 s each on 4 vCPUs (AMD EPYC)."]}